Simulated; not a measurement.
{"formula": "Ba5GeBr5", "space_group": "C2/m", "property": "Bader charges", "method": {"name": "r²SCAN+rVV10, with Bader's analysis of the density", "program": "our DFT code", "known_error": "In our tests on over 100 crystals, our DFT code's and VASP's mean charges of an element differed by 0.01 e in the median, and by about 0.3 e at most, in perchlorates, where our DFT code's match a calculation with all the electrons."}, "notes": ["A Bader charge is not an oxidation state: in a salt it's usually smaller, and in an alloy it also counts how the atoms share the space.", "Our own script averages the atoms' charges, and gives any maximum of the density on a bond between two like atoms of a non-metal or metalloid to those atoms.", "Electrons between the atoms, as in an electride, count as an atom's unless the density has a maximum there."], "structure": {"cell": {"a": 14.828, "b": 6.604, "c": 9.41, "beta": 108.58}, "sites": [["Ba", "2a", 0, 0, 0], ["Ba", "4i", 0.3428, 0, 0.6783], ["Ba", "4i", 0.3413, 0, 0.1621], ["Ge", "2b", 0, 0.5, 0], ["Br", "2d", 0, 0.5, 0.5], ["Br", "4i", 0.1681, 0, 0.8283], ["Br", "4i", 0.1715, 0, 0.339]], "relaxed_in": "r²SCAN+rVV10", "starting_structure": "a calculated one from the Alexandria database"}, "values": {"mean_charges_e": {"Ba": 1.31, "Ge": -2.19, "Br": -0.87}, "mean_basin_volumes_Å3": {"Ba": 30.7, "Ge": 51.8, "Br": 44.1}}, "ground_state": {"method": "r²SCAN+rVV10", "program": "our DFT code", "energy_above_hull_meV_per_atom": 30, "magnetic_order": "none"}, "notes_on_the_results": {"notes": ["The basins leave out 2% of the cell, where the density is under 0.001 electrons per bohr³."]}, "run_times": {"this_property": ["Our DFT code, r²SCAN+rVV10 single point with Bader charges (11 atoms, 240 k-points): 27 s on 16 vCPUs (Intel Xeon)."]}}